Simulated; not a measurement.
{"formula": "Sr4CoMn2O9", "space_group": "P1", "property": "infrared spectrum", "method": {"name": "r²SCAN+U (U = 2.3 eV on Co and 1.7 eV on Mn), from the harmonic vibrations at Γ and the Born charges, with those charges from Berry phases, and with the electronic permittivity in HSE06", "program": "dft", "known_error": "In our tests of r²SCAN on 200 measured infrared and Raman lines of 41 crystals, half of the frequencies were within 1.6% and nine in ten within 7%, soft ones worst, but no intensity was compared with a measurement; none of those tests was on a magnet."}, "notes": ["In our tests HSE06's electronic permittivity was 5% below the measured one in MnO, and 7 to 25% below PBEsol+U's in four oxides.", "By symmetry, the optical modes are 141A, seen in both Raman and infrared spectra.", "Only a few kinds of bond are examined in naming a mode's motion, so it may also stretch others.", "The lines are at their harmonic, transverse frequencies. Stability away from Γ wasn't calculated. Intensities are areas, averaged over directions and for a mole of the formula as it's written. A relative one has the largest as 100. Only the main shares of the kinetic energy are given.", "The remaining notes are on the crystal's structure and ground state.", "In our tests on oxides, the gap in r²SCAN with a U missed measured ones by 0.5 eV on average, and was about as often too wide as too narrow.", "r²SCAN+U can choose the wrong magnetic order, or give one to a crystal that really has none.", "With a U, an order of the d orbitals can distort a crystal far more than it really does."], "caution": "Some of these results are doubtful; see the notes after them.", "structure": {"cell": {"a": 7.796, "b": 9.582, "c": 9.584, "alpha": 60.03, "beta": 89.94, "gamma": 89.97}, "sites": [["Sr", "1a", 0, 0, 0], ["Sr", "1a", 0.0004, 0.2844, 0.3549], ["Sr", "1a", 0.2467, 0.974, 0.3633], ["Sr", "1a", 0.249, 0.6487, 0.0162], ["Sr", "1a", 0.2498, 0.3028, 0.6912], ["Sr", "1a", 0.4962, 0.3105, 0.3807], ["Sr", "1a", 0.4962, 0.9505, 0.025], ["Sr", "1a", 0.4976, 0.6658, 0.6656], ["Sr", "1a", 0.7473, 0.3346, 0.691], ["Sr", "1a", 0.7482, 0.618, 0.0471], ["Sr", "1a", 0.7499, 0.974, 0.3326], ["Sr", "1a", 0.9992, 0.6418, 0.7141], ["Co", "1a", 0.5089, 0.3069, 0.0285], ["Co", "1a", 0.746, 0.9807, 0.6897], ["Co", "1a", 0.9878, 0.637, 0.3573], ["Mn", "1a", 0.0851, 0.9755, 0.6894], ["Mn", "1a", 0.1736, 0.3095, 0.0222], ["Mn", "1a", 0.323, 0.6429, 0.3564], ["Mn", "1a", 0.4114, 0.9748, 0.6903], ["Mn", "1a", 0.6531, 0.6427, 0.3564], ["Mn", "1a", 0.8435, 0.3089, 0.0227], ["O", "1a", 0.0064, 0.4562, 0.0392], ["O", "1a", 0.0066, 0.1459, 0.17], ["O", "1a", 0.0066, 0.3251, 0.8597], ["O", "1a", 0.1857, 0.4796, 0.371], ["O", "1a", 0.1861, 0.6582, 0.504], ["O", "1a", 0.1871, 0.7914, 0.1935], ["O", "1a", 0.2479, 0.9757, 0.8414], ["O", "1a", 0.249, 0.1273, 0.5382], ["O", "1a", 0.2487, 0.824, 0.6898], ["O", "1a", 0.3098, 0.472, 0.8739], ["O", "1a", 0.3105, 0.1615, 0.0072], ["O", "1a", 0.3108, 0.2952, 0.1854], ["O", "1a", 0.49, 0.4953, 0.5197], ["O", "1a", 0.4903, 0.6258, 0.2096], ["O", "1a", 0.4902, 0.8055, 0.3403], ["O", "1a", 0.548, 0.8111, 0.8464], ["O", "1a", 0.5497, 0.1315, 0.6984], ["O", "1a", 0.5508, 0.9821, 0.5276], ["O", "1a", 0.7047, 0.2932, 0.1903], ["O", "1a", 0.7057, 0.1579, 0.0067], ["O", "1a", 0.7056, 0.4753, 0.8719], ["O", "1a", 0.7909, 0.6586, 0.5073], ["O", "1a", 0.7914, 0.7935, 0.19], ["O", "1a", 0.7919, 0.4749, 0.3724], ["O", "1a", 0.9449, 0.1382, 0.6816], ["O", "1a", 0.946, 0.8205, 0.8515], ["O", "1a", 0.9489, 0.9676, 0.5335]], "relaxed_in": "r²SCAN+U (U = 2.3 eV on Co and 1.7 eV on Mn)", "starting_structure": "a calculated one from the Materials Project"}, "values": {"infrared_active_lines": 141, "strongest_line_cm-1": 389, "its_intensity_km_per_mol": 930, "total_intensity_km_per_mol": 11422, "highest_polar_longitudinal_frequency_cm-1": 725, "lines": [{"frequency_cm-1": 52, "symmetry": "A", "relative_intensity": 4, "raman_active": true, "kinetic_energy": "Co 60%, Sr 32%"}, {"frequency_cm-1": 68, "symmetry": "A", "relative_intensity": 5, "raman_active": true, "kinetic_energy": "Co 59%, Sr 27%"}, {"frequency_cm-1": 76, "symmetry": "A", "relative_intensity": 8, "raman_active": true, "kinetic_energy": "Co 45%, Sr 33%, O 18%"}, {"frequency_cm-1": 77, "symmetry": "A", "relative_intensity": 2, "raman_active": true, "kinetic_energy": "Sr 49%, O 41%"}, {"frequency_cm-1": 84, "symmetry": "A", "relative_intensity": 0, "raman_active": true, "kinetic_energy": "Sr 81%"}, {"frequency_cm-1": 87, "symmetry": "A", "relative_intensity": 1, "raman_active": true, "kinetic_energy": "Sr 81%"}, {"frequency_cm-1": 92, "symmetry": "A", "relative_intensity": 0, "raman_active": true, "kinetic_energy": "Sr 36%, O 28%, Mn 23%"}, {"frequency_cm-1": 94, "symmetry": "A", "relative_intensity": 1, "raman_active": true, "kinetic_energy": "Sr 36%, O 27%, Mn 23%"}, {"frequency_cm-1": 96, "symmetry": "A", "relative_intensity": 2, "raman_active": true, "kinetic_energy": "Sr 60%, O 20%"}, {"frequency_cm-1": 97, "symmetry": "A", "relative_intensity": 2, "raman_active": true, "kinetic_energy": "Sr 59%, O 19%"}, {"frequency_cm-1": 100, "symmetry": "A", "relative_intensity": 0, "raman_active": true, "kinetic_energy": "Sr 82%"}, {"frequency_cm-1": 104, "symmetry": "A", "relative_intensity": 2, "raman_active": true, "kinetic_energy": "Sr 89%"}, {"frequency_cm-1": 105, "symmetry": "A", "relative_intensity": 2, "raman_active": true, "kinetic_energy": "Sr 89%"}, {"frequency_cm-1": 112, "symmetry": "A", "relative_intensity": 1, "raman_active": true, "kinetic_energy": "Sr 74%, O 16%"}, {"frequency_cm-1": 114, "symmetry": "A", "relative_intensity": 0, "raman_active": true, "kinetic_energy": "Sr 88%"}, {"frequency_cm-1": 115, "symmetry": "A", "relative_intensity": 0, "raman_active": true, "kinetic_energy": "Sr 85%"}, {"frequency_cm-1": 116, "symmetry": "A", "relative_intensity": 3, "raman_active": true, "kinetic_energy": "Sr 71%, O 21%"}, {"frequency_cm-1": 119, "symmetry": "A", "relative_intensity": 0, "raman_active": true, "kinetic_energy": "Sr 42%, Co 32%, O 20%"}, {"frequency_cm-1": 122, "symmetry": "A", "relative_intensity": 0, "raman_active": true, "kinetic_energy": "Sr 51%, O 31%"}, {"frequency_cm-1": 125, "symmetry": "A", "relative_intensity": 0, "raman_active": true, "kinetic_energy": "Sr 52%, O 28%"}, {"frequency_cm-1": 127, "symmetry": "A", "relative_intensity": 1, "raman_active": true, "kinetic_energy": "Sr 59%, O 25%"}, {"frequency_cm-1": 129, "symmetry": "A", "relative_intensity": 4, "raman_active": true, "kinetic_energy": "Sr 55%, O 22%"}, {"frequency_cm-1": 130, "symmetry": "A", "relative_intensity": 0, "raman_active": true, "kinetic_energy": "Sr 56%, O 31%"}, {"frequency_cm-1": 131, "symmetry": "A", "relative_intensity": 3, "raman_active": true, "kinetic_energy": "Sr 48%, O 32%"}, {"frequency_cm-1": 133, "symmetry": "A", "relative_intensity": 3, "raman_active": true, "kinetic_energy": "Sr 52%, O 26%"}, {"frequency_cm-1": 135, "symmetry": "A", "relative_intensity": 0, "raman_active": true, "kinetic_energy": "Sr 73%"}, {"frequency_cm-1": 137, "symmetry": "A", "relative_intensity": 5, "raman_active": true, "kinetic_energy": "Sr 85%"}, {"frequency_cm-1": 139, "symmetry": "A", "relative_intensity": 0, "raman_active": true, "kinetic_energy": "Sr 52%, Co 22%"}, {"frequency_cm-1": 143, "symmetry": "A", "relative_intensity": 3, "raman_active": true, "kinetic_energy": "Sr 73%"}, {"frequency_cm-1": 145, "symmetry": "A", "relative_intensity": 0, "raman_active": true, "kinetic_energy": "Sr 95%"}, {"frequency_cm-1": 147, "symmetry": "A", "relative_intensity": 0, "raman_active": true, "kinetic_energy": "Sr 54%, O 28%"}, {"frequency_cm-1": 149, "symmetry": "A", "relative_intensity": 3, "raman_active": true, "kinetic_energy": "Sr 92%"}, {"frequency_cm-1": 149, "symmetry": "A", "relative_intensity": 1, "raman_active": true, "kinetic_energy": "Sr 70%, Co 18%"}, {"frequency_cm-1": 151, "symmetry": "A", "relative_intensity": 0, "raman_active": true, "kinetic_energy": "Sr 52%, O 26%"}, {"frequency_cm-1": 155, "symmetry": "A", "relative_intensity": 0, "raman_active": true, "kinetic_energy": "Sr 67%, Co 19%"}, {"frequency_cm-1": 157, "symmetry": "A", "relative_intensity": 0, "raman_active": true, "kinetic_energy": "Sr 58%, Co 23%, O 15%"}, {"frequency_cm-1": 160, "symmetry": "A", "relative_intensity": 2, "raman_active": true, "kinetic_energy": "Sr 74%, O 16%"}, {"frequency_cm-1": 162, "symmetry": "A", "relative_intensity": 0, "raman_active": true, "kinetic_energy": "Sr 66%, O 28%"}, {"frequency_cm-1": 164, "symmetry": "A", "relative_intensity": 0, "raman_active": true, "kinetic_energy": "Sr 69%, O 28%"}, {"frequency_cm-1": 166, "symmetry": "A", "relative_intensity": 1, "raman_active": true, "kinetic_energy": "Sr 56%, O 27%"}, {"frequency_cm-1": 167, "symmetry": "A", "relative_intensity": 1, "raman_active": true, "kinetic_energy": "Sr 75%"}, {"frequency_cm-1": 167, "symmetry": "A", "relative_intensity": 1, "raman_active": true, "kinetic_energy": "Sr 40%, O 38%, Mn 18%"}, {"frequency_cm-1": 171, "symmetry": "A", "relative_intensity": 0, "raman_active": true, "kinetic_energy": "Sr 55%, Co 26%"}, {"frequency_cm-1": 174, "symmetry": "A", "relative_intensity": 0, "raman_active": true, "kinetic_energy": "O 51%, Sr 22%, Mn 22%", "motion": "turns Mn₂O₉ groups"}, {"frequency_cm-1": 176, "symmetry": "A", "relative_intensity": 2, "raman_active": true, "kinetic_energy": "Sr 47%, O 25%"}, {"frequency_cm-1": 177, "symmetry": "A", "relative_intensity": 0, "raman_active": true, "kinetic_energy": "O 59%, Sr 33%", "motion": "turns Mn₂O₉ groups"}, {"frequency_cm-1": 178, "symmetry": "A", "relative_intensity": 4, "raman_active": true, "kinetic_energy": "Sr 54%, Co 23%"}, {"frequency_cm-1": 184, "symmetry": "A", "relative_intensity": 29, "raman_active": true, "kinetic_energy": "Sr 43%, O 35%, Mn 15%"}, {"frequency_cm-1": 185, "symmetry": "A", "relative_intensity": 21, "raman_active": true, "kinetic_energy": "Sr 53%, O 30%"}, {"frequency_cm-1": 187, "symmetry": "A", "relative_intensity": 21, "raman_active": true, "kinetic_energy": "Sr 57%, O 28%"}, {"frequency_cm-1": 191, "symmetry": "A", "relative_intensity": 48, "raman_active": true, "kinetic_energy": "Sr 50%, O 33%"}, {"frequency_cm-1": 199, "symmetry": "A", "relative_intensity": 4, "raman_active": true, "kinetic_energy": "Sr 53%, O 28%, Mn 16%"}, {"frequency_cm-1": 203, "symmetry": "A", "relative_intensity": 12, "raman_active": true, "kinetic_energy": "O 50%, Sr 38%"}, {"frequency_cm-1": 204, "symmetry": "A", "relative_intensity": 0, "raman_active": true, "kinetic_energy": "O 52%, Sr 47%"}, {"frequency_cm-1": 205, "symmetry": "A", "relative_intensity": 20, "raman_active": true, "kinetic_energy": "O 45%, Mn 27%, Sr 25%"}, {"frequency_cm-1": 213, "symmetry": "A", "relative_intensity": 10, "raman_active": true, "kinetic_energy": "O 38%, Mn 32%, Sr 24%", "motion": "shifts Mn₂O₉ groups"}, {"frequency_cm-1": 215, "symmetry": "A", "relative_intensity": 0, "raman_active": true, "kinetic_energy": "Sr 51%, O 42%"}, {"frequency_cm-1": 215, "symmetry": "A", "relative_intensity": 2, "raman_active": true, "kinetic_energy": "Mn 33%, O 33%, Sr 26%", "motion": "shifts Mn₂O₉ groups"}, {"frequency_cm-1": 224, "symmetry": "A", "relative_intensity": 0, "raman_active": true, "kinetic_energy": "O 73%, Sr 27%", "motion": "bends Mn₂O₉ groups"}, {"frequency_cm-1": 236, "symmetry": "A", "relative_intensity": 0, "raman_active": true, "kinetic_energy": "O 84%", "motion": "bends Mn₂O₉ groups"}, {"frequency_cm-1": 243, "symmetry": "A", "relative_intensity": 0, "raman_active": true, "kinetic_energy": "O 88%", "motion": "bends Mn₂O₉ groups"}, {"frequency_cm-1": 244, "symmetry": "A", "relative_intensity": 3, "raman_active": true, "kinetic_energy": "O 88%", "motion": "bends Mn₂O₉ groups"}, {"frequency_cm-1": 261, "symmetry": "A", "relative_intensity": 2, "raman_active": true, "kinetic_energy": "O 87%", "motion": "bends Mn₂O₉ groups"}, {"frequency_cm-1": 265, "symmetry": "A", "relative_intensity": 0, "raman_active": true, "kinetic_energy": "O 90%", "motion": "bends Mn₂O₉ groups"}, {"frequency_cm-1": 271, "symmetry": "A", "relative_intensity": 0, "raman_active": true, "kinetic_energy": "O 90%", "motion": "bends Mn₂O₉ groups"}, {"frequency_cm-1": 278, "symmetry": "A", "relative_intensity": 0, "raman_active": true, "kinetic_energy": "O 93%", "motion": "bends Mn₂O₉ groups"}, {"frequency_cm-1": 282, "symmetry": "A", "relative_intensity": 0, "raman_active": true, "kinetic_energy": "O 92%", "motion": "bends Mn₂O₉ groups"}, {"frequency_cm-1": 282, "symmetry": "A", "relative_intensity": 42, "raman_active": true, "kinetic_energy": "Co 58%, O 34%", "motion": "stretches Co–O"}, {"frequency_cm-1": 289, "symmetry": "A", "relative_intensity": 70, "raman_active": true, "kinetic_energy": "Co 45%, O 42%", "motion": "stretches Co–O"}, {"frequency_cm-1": 291, "symmetry": "A", "relative_intensity": 0, "raman_active": true, "kinetic_energy": "Co 59%, O 32%", "motion": "stretches Co–O"}, {"frequency_cm-1": 295, "symmetry": "A", "relative_intensity": 0, "raman_active": true, "kinetic_energy": "O 70%, Mn 28%", "motion": "bends Mn₂O₉ groups"}, {"frequency_cm-1": 301, "symmetry": "A", "relative_intensity": 26, "raman_active": true, "kinetic_energy": "O 63%, Mn 20%, Co 17%", "motion": "bends Mn₂O₉ groups"}, {"frequency_cm-1": 306, "symmetry": "A", "relative_intensity": 0, "raman_active": true, "kinetic_energy": "O 74%, Mn 21%", "motion": "bends Mn₂O₉ groups"}, {"frequency_cm-1": 309, "symmetry": "A", "relative_intensity": 2, "raman_active": true, "kinetic_energy": "O 74%, Mn 18%", "motion": "bends Mn₂O₉ groups"}, {"frequency_cm-1": 312, "symmetry": "A", "relative_intensity": 2, "raman_active": true, "kinetic_energy": "O 75%, Mn 18%", "motion": "bends Mn₂O₉ groups"}, {"frequency_cm-1": 316, "symmetry": "A", "relative_intensity": 0, "raman_active": true, "kinetic_energy": "O 91%", "motion": "bends Mn₂O₉ groups"}, {"frequency_cm-1": 316, "symmetry": "A", "relative_intensity": 0, "raman_active": true, "kinetic_energy": "O 82%", "motion": "bends Mn₂O₉ groups"}, {"frequency_cm-1": 321, "symmetry": "A", "relative_intensity": 0, "raman_active": true, "kinetic_energy": "O 99%", "motion": "bends Mn₂O₉ groups"}, {"frequency_cm-1": 348, "symmetry": "A", "relative_intensity": 5, "raman_active": true, "kinetic_energy": "Mn 54%, O 44%", "motion": "bends Mn₂O₉ groups"}, {"frequency_cm-1": 348, "symmetry": "A", "relative_intensity": 0, "raman_active": true, "kinetic_energy": "Mn 52%, O 46%", "motion": "bends Mn₂O₉ groups"}, {"frequency_cm-1": 354, "symmetry": "A", "relative_intensity": 0, "raman_active": true, "kinetic_energy": "O 51%, Mn 48%", "motion": "bends Mn₂O₉ groups"}, {"frequency_cm-1": 356, "symmetry": "A", "relative_intensity": 0, "raman_active": true, "kinetic_energy": "O 62%, Mn 36%", "motion": "bends Mn₂O₉ groups"}, {"frequency_cm-1": 357, "symmetry": "A", "relative_intensity": 0, "raman_active": true, "kinetic_energy": "O 67%, Mn 32%", "motion": "bends Mn₂O₉ groups"}, {"frequency_cm-1": 361, "symmetry": "A", "relative_intensity": 0, "raman_active": true, "kinetic_energy": "O 71%, Mn 27%", "motion": "bends Mn₂O₉ groups"}, {"frequency_cm-1": 363, "symmetry": "A", "relative_intensity": 0, "raman_active": true, "kinetic_energy": "O 74%, Mn 26%", "motion": "bends Mn₂O₉ groups"}, {"frequency_cm-1": 364, "symmetry": "A", "relative_intensity": 0, "raman_active": true, "kinetic_energy": "O 76%, Mn 23%", "motion": "bends Mn₂O₉ groups"}, {"frequency_cm-1": 365, "symmetry": "A", "relative_intensity": 0, "raman_active": true, "kinetic_energy": "O 77%, Mn 22%", "motion": "bends Mn₂O₉ groups"}, {"frequency_cm-1": 369, "symmetry": "A", "relative_intensity": 0, "raman_active": true, "kinetic_energy": "O 85%", "motion": "bends Mn₂O₉ groups"}, {"frequency_cm-1": 373, "symmetry": "A", "relative_intensity": 0, "raman_active": true, "kinetic_energy": "O 73%, Mn 26%", "motion": "bends Mn₂O₉ groups"}, {"frequency_cm-1": 375, "symmetry": "A", "relative_intensity": 1, "raman_active": true, "kinetic_energy": "O 86%", "motion": "bends Mn₂O₉ groups"}, {"frequency_cm-1": 376, "symmetry": "A", "relative_intensity": 0, "raman_active": true, "kinetic_energy": "O 83%, Mn 16%", "motion": "bends Mn₂O₉ groups"}, {"frequency_cm-1": 378, "symmetry": "A", "relative_intensity": 0, "raman_active": true, "kinetic_energy": "O 91%", "motion": "bends Mn₂O₉ groups"}, {"frequency_cm-1": 380, "symmetry": "A", "relative_intensity": 51, "raman_active": true, "kinetic_energy": "O 67%, Mn 32%", "motion": "bends Mn₂O₉ groups"}, {"frequency_cm-1": 382, "symmetry": "A", "relative_intensity": 0, "raman_active": true, "kinetic_energy": "O 91%", "motion": "bends Mn₂O₉ groups"}, {"frequency_cm-1": 389, "symmetry": "A", "relative_intensity": 100, "raman_active": true, "kinetic_energy": "O 62%, Mn 37%", "motion": "bends Mn₂O₉ groups"}, {"frequency_cm-1": 391, "symmetry": "A", "relative_intensity": 0, "raman_active": true, "kinetic_energy": "O 62%, Mn 37%", "motion": "bends Mn₂O₉ groups"}, {"frequency_cm-1": 435, "symmetry": "A", "relative_intensity": 6, "raman_active": true, "kinetic_energy": "O 87%", "motion": "bends Mn₂O₉ groups"}, {"frequency_cm-1": 435, "symmetry": "A", "relative_intensity": 6, "raman_active": true, "kinetic_energy": "O 86%", "motion": "bends Mn₂O₉ groups"}, {"frequency_cm-1": 440, "symmetry": "A", "relative_intensity": 0, "raman_active": true, "kinetic_energy": "O 93%", "motion": "bends Mn₂O₉ groups"}, {"frequency_cm-1": 441, "symmetry": "A", "relative_intensity": 0, "raman_active": true, "kinetic_energy": "O 93%", "motion": "bends Mn₂O₉ groups"}, {"frequency_cm-1": 442, "symmetry": "A", "relative_intensity": 1, "raman_active": true, "kinetic_energy": "O 96%"}, {"frequency_cm-1": 444, "symmetry": "A", "relative_intensity": 0, "raman_active": true, "kinetic_energy": "O 98%", "motion": "stretches Mn–O antisymmetrically"}, {"frequency_cm-1": 446, "symmetry": "A", "relative_intensity": 0, "raman_active": true, "kinetic_energy": "O 93%", "motion": "bends Mn₂O₉ groups"}, {"frequency_cm-1": 447, "symmetry": "A", "relative_intensity": 1, "raman_active": true, "kinetic_energy": "O 92%", "motion": "bends Mn₂O₉ groups"}, {"frequency_cm-1": 464, "symmetry": "A", "relative_intensity": 1, "raman_active": true, "kinetic_energy": "O 97%", "motion": "bends Mn₂O₉ groups"}, {"frequency_cm-1": 465, "symmetry": "A", "relative_intensity": 2, "raman_active": true, "kinetic_energy": "O 97%"}, {"frequency_cm-1": 470, "symmetry": "A", "relative_intensity": 0, "raman_active": true, "kinetic_energy": "O 98%", "motion": "stretches Mn–O antisymmetrically"}, {"frequency_cm-1": 473, "symmetry": "A", "relative_intensity": 0, "raman_active": true, "kinetic_energy": "O 98%", "motion": "stretches Mn–O antisymmetrically"}, {"frequency_cm-1": 478, "symmetry": "A", "relative_intensity": 0, "raman_active": true, "kinetic_energy": "O 82%, Mn 17%", "motion": "bends Mn₂O₉ groups"}, {"frequency_cm-1": 483, "symmetry": "A", "relative_intensity": 12, "raman_active": true, "kinetic_energy": "O 88%", "motion": "bends Mn₂O₉ groups"}, {"frequency_cm-1": 498, "symmetry": "A", "relative_intensity": 3, "raman_active": true, "kinetic_energy": "O 79%, Mn 20%", "motion": "bends Mn₂O₉ groups"}, {"frequency_cm-1": 498, "symmetry": "A", "relative_intensity": 87, "raman_active": true, "kinetic_energy": "O 77%, Mn 19%", "motion": "stretches Mn–O"}, {"frequency_cm-1": 499, "symmetry": "A", "relative_intensity": 30, "raman_active": true, "kinetic_energy": "O 83%, Mn 16%", "motion": "stretches Mn–O"}, {"frequency_cm-1": 500, "symmetry": "A", "relative_intensity": 26, "raman_active": true, "kinetic_energy": "O 84%, Mn 16%", "motion": "stretches Mn–O"}, {"frequency_cm-1": 519, "symmetry": "A", "relative_intensity": 81, "raman_active": true, "kinetic_energy": "O 71%, Mn 26%", "motion": "stretches Mn–O"}, {"frequency_cm-1": 520, "symmetry": "A", "relative_intensity": 39, "raman_active": true, "kinetic_energy": "O 84%", "motion": "stretches Mn–O"}, {"frequency_cm-1": 522, "symmetry": "A", "relative_intensity": 47, "raman_active": true, "kinetic_energy": "O 83%, Mn 16%", "motion": "stretches Mn–O"}, {"frequency_cm-1": 529, "symmetry": "A", "relative_intensity": 0, "raman_active": true, "kinetic_energy": "O 76%, Mn 20%", "motion": "stretches Mn–O"}, {"frequency_cm-1": 540, "symmetry": "A", "relative_intensity": 16, "raman_active": true, "kinetic_energy": "O 87%", "motion": "stretches Mn–O antisymmetrically"}, {"frequency_cm-1": 544, "symmetry": "A", "relative_intensity": 14, "raman_active": true, "kinetic_energy": "O 86%", "motion": "stretches Mn–O antisymmetrically"}, {"frequency_cm-1": 553, "symmetry": "A", "relative_intensity": 2, "raman_active": true, "kinetic_energy": "O 90%", "motion": "stretches Mn–O"}, {"frequency_cm-1": 557, "symmetry": "A", "relative_intensity": 30, "raman_active": true, "kinetic_energy": "O 85%", "motion": "stretches Mn–O"}, {"frequency_cm-1": 558, "symmetry": "A", "relative_intensity": 13, "raman_active": true, "kinetic_energy": "O 90%", "motion": "stretches Mn–O"}, {"frequency_cm-1": 560, "symmetry": "A", "relative_intensity": 16, "raman_active": true, "kinetic_energy": "O 86%", "motion": "stretches Mn–O"}, {"frequency_cm-1": 563, "symmetry": "A", "relative_intensity": 0, "raman_active": true, "kinetic_energy": "O 82%, Mn 18%", "motion": "stretches Mn–O symmetrically"}, {"frequency_cm-1": 570, "symmetry": "A", "relative_intensity": 3, "raman_active": true, "kinetic_energy": "O 86%", "motion": "stretches Mn–O antisymmetrically"}, {"frequency_cm-1": 575, "symmetry": "A", "relative_intensity": 2, "raman_active": true, "kinetic_energy": "O 85%", "motion": "stretches Mn–O antisymmetrically"}, {"frequency_cm-1": 583, "symmetry": "A", "relative_intensity": 6, "raman_active": true, "kinetic_energy": "O 83%, Mn 16%", "motion": "stretches Mn–O symmetrically"}, {"frequency_cm-1": 604, "symmetry": "A", "relative_intensity": 93, "raman_active": true, "kinetic_energy": "O 86%", "motion": "stretches Mn–O antisymmetrically"}, {"frequency_cm-1": 607, "symmetry": "A", "relative_intensity": 92, "raman_active": true, "kinetic_energy": "O 86%", "motion": "stretches Mn–O antisymmetrically"}, {"frequency_cm-1": 628, "symmetry": "A", "relative_intensity": 0, "raman_active": true, "kinetic_energy": "O 87%", "motion": "stretches Mn–O symmetrically"}, {"frequency_cm-1": 631, "symmetry": "A", "relative_intensity": 18, "raman_active": true, "kinetic_energy": "O 98%", "motion": "stretches Mn–O symmetrically"}, {"frequency_cm-1": 633, "symmetry": "A", "relative_intensity": 2, "raman_active": true, "kinetic_energy": "O 76%, Mn 23%", "motion": "stretches Mn–O"}, {"frequency_cm-1": 634, "symmetry": "A", "relative_intensity": 2, "raman_active": true, "kinetic_energy": "O 77%, Mn 21%", "motion": "stretches Mn–O"}, {"frequency_cm-1": 637, "symmetry": "A", "relative_intensity": 2, "raman_active": true, "kinetic_energy": "O 96%", "motion": "stretches Mn–O"}, {"frequency_cm-1": 638, "symmetry": "A", "relative_intensity": 2, "raman_active": true, "kinetic_energy": "O 95%", "motion": "stretches Mn–O symmetrically"}, {"frequency_cm-1": 663, "symmetry": "A", "relative_intensity": 3, "raman_active": true, "kinetic_energy": "O 79%, Mn 20%", "motion": "stretches Mn–O antisymmetrically"}, {"frequency_cm-1": 665, "symmetry": "A", "relative_intensity": 2, "raman_active": true, "kinetic_energy": "O 79%, Mn 20%", "motion": "stretches Mn–O antisymmetrically"}, {"frequency_cm-1": 691, "symmetry": "A", "relative_intensity": 0, "raman_active": true, "kinetic_energy": "O 93%", "motion": "stretches Mn–O symmetrically"}, {"frequency_cm-1": 702, "symmetry": "A", "relative_intensity": 0, "raman_active": true, "kinetic_energy": "O 91%", "motion": "stretches Mn–O symmetrically"}, {"frequency_cm-1": 711, "symmetry": "A", "relative_intensity": 8, "raman_active": true, "kinetic_energy": "O 89%", "motion": "stretches Mn–O symmetrically"}]}, "ground_state": {"method": "r²SCAN+U", "program": "dft", "energy_above_hull_meV_per_atom": 0, "magnetic_order": "ferrimagnetic", "kind_of_order_is_decided_in_this_method": false}, "notes_on_the_results": {"notes": ["The second strongest line, at 604 cm⁻¹, is 93% as strong as the strongest, so a small error could make them change places.", "The Born charges, as means over directions and each element's atoms, are 2.69 for Sr, 2.00 for Co, 3.50 for Mn and −2.20 for O. A line's dipole needn't follow from the mean Born charges, since their principal values run from 1.94 to 3.23 for Sr, from 1.15 to 3.24 for Co, from 2.53 to 5.25 for Mn and from −3.25 to −1.25 for O.", "The remaining notes are on the crystal's structure and ground state.", "The crystal's structure is within 0.1 Å of space group C2.", "The crystal's relaxation began in space group P321 with 48 atoms in the primitive cell, and didn't keep that symmetry.", "The magnetic order is undecided, since the lowest states are too close to rank with confidence."]}, "run_times": {"this_property": ["r²SCAN+U finite-difference Γ-point phonons with their ground state (48 atoms, 36 k-points, spin-polarised): 6.6 h on 16 vCPUs (Intel Xeon).", "r²SCAN+U single point with Berry-phase polarisation, 289 runs (48 atoms, 36 k-points, spin-polarised): 57 s to 9.2 min each on 16 vCPUs, summing to 15 h.", "HSE06 single point (48 atoms, 8 k-points, spin-polarised): 76 min on 16 vCPUs (Intel Xeon).", "HSE06 DFPT permittivity and Born charges with their ground state (48 atoms, 8 k-points, spin-polarised): 3.3 h on 32 vCPUs (Intel Xeon).", "Together these used 477 vCPU-hours."]}}